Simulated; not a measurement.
{"formula": "K2AlF5", "space_group": "P4/mmm", "property": "quasiparticle band gap", "method": {"name": "G₀W₀ from r²SCAN, without phonons or spin–orbit coupling", "program": "dft", "known_error": "In our tests on 11 crystals to which it gave over 7 eV, G₀W₀ from r²SCAN missed the measured band gap by 0.45 eV on average and by up to 0.9, and was too wide in all five oxides and too narrow in three of four fluorides."}, "notes": ["Excitons absorb light below this gap: in our calculations on halides by 0.1 eV in a network with a narrow gap, as in PbI₂, and by 0.5 to 2.3 eV where the gap is wide or the complexes are separate, as in NaCl, LiF and Cs₂TiBr₆.", "The DFT code gives the quasiparticle levels, and our own scripts extrapolate them in plane waves and k-points and interpolate them onto a denser mesh of k-points.", "Coordinates of k are in the reciprocal axes of the conventional cell.", "The remaining notes are on the crystal's structure and ground state.", "A real form can lie above another if it is made at high pressure or temperature. DFT can also misrank two forms, as r²SCAN puts rutile above anatase, and hcp Co above bcc."], "caution": "The crystal's structure or ground state is in some doubt; see the notes after the results.", "structure": {"cell": {"a": 5.901, "c": 3.69}, "sites": [["K", "2e", 0, 0.5, 0.5], ["Al", "1a", 0, 0, 0], ["F", "1b", 0, 0, 0.5], ["F", "4j", 0.2142, 0.2142, 0]], "relaxed_in": "r²SCAN", "starting_structure": "a measured one from the Crystallography Open Database"}, "values": {"band_gap_eV": 11.56, "gap_type": "indirect, but nearly direct", "valence_top_at": "Z", "conduction_bottom_at": "Γ", "least_direct_gap_eV": 11.6, "least_direct_gap_at": "Γ", "numerical_error_eV": 0.16, "quasiparticle_weight_at_valence_top": 0.83, "quasiparticle_weight_at_conduction_bottom": 0.92, "gap_between_the_same_states_in_r²SCAN_eV": 7.44, "gap_between_the_same_states_with_bare_exchange_eV": 18.2}, "ground_state": {"method": "r²SCAN", "program": "dft", "energy_above_hull_meV_per_atom": 10, "band_gap_eV": 7.44, "magnetic_order": "none"}, "notes_on_the_results": {"notes": ["Other k-points, in another valley or along a flat band, lie so near an edge in energy that whether the gap is direct is too close to tell. Taken at face value, the valence band is 0.01 eV lower at a point near k = (0, 0, 0.33) than at Z.", "On 64 k-points, with the screening and the empty bands cut off at 100 eV, G₀W₀'s gap is an unconverged 10.77 eV. Extrapolating the mesh, from 16 and 64 points, changes that by −0.01 eV. Extrapolating the basis, by runs with harder PAW files and cutoffs of up to 260 eV on a coarser mesh, and by a remainder that is fitted to higher cutoffs in small cells, changes it by +0.80 eV. The numerical error is about ±0.16 eV, mostly from the basis.", "Leaving out phonons usually makes so wide a gap wider than the real one, but G₀W₀ itself can fall short here, and the two errors then partly cancel: against measured gaps with the phonons' narrowing removed, G₀W₀ from r²SCAN was 0.3 eV too narrow in MgO and 0.9 in LiF.", "The remaining notes are on the crystal's structure and ground state.", "The crystal lies 10 meV per atom above another structure of this formula, one built by analogy with a form of K₂FeF₅, in space group Pnma."]}, "run_times": {"this_property": ["G₀W₀@r²SCAN quasiparticle energies with their ground state, 6 runs (8 atoms): from 13 s (16 k-points, 320 bands, 100 eV screening cutoff) to 55 s (64 k-points, 320 bands, 100 eV screening cutoff) on 4 vCPUs (Intel Xeon), summing to 3.1 min.", "r²SCAN single point with band energies (8 atoms, 72 k-points, bands at 8 k-points): 9 s on 4 vCPUs (Intel Xeon).", "Together these used 13 vCPU-minutes."]}}